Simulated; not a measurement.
{"formula": "Pd2Cu4Au3", "space_group": "C2/m", "property": "Mössbauer parameters", "of": {"nucleus": "197Au"}, "method": {"name": "r²SCAN", "program": "dft", "known_error": "Those of linear gold(I) were 11 to 38% too small, and those of square-planar gold(III) up to 1.9 mm/s off, most of all where the measured one is near zero."}, "notes": ["Spin–orbit coupling is left out, which can move the gradients at and beside Au. In our tests it moved some heavy elements' by next to nothing, and Bi's in Bi₂Se₃ by over half."], "caution": "Some of these results are doubtful; see the notes after them.", "structure": {"cell": {"a": 8.251, "b": 3.973, "c": 8.08, "beta": 103.18}, "sites": [["Pd", "4i", 0.3352, 0, 0.784], ["Cu", "4i", 0.0009, 0, 0.3318], ["Cu", "4i", 0.3322, 0, 0.1064], ["Au", "2a", 0, 0, 0], ["Au", "4i", 0.3337, 0, 0.4303]], "relaxed_in": "r²SCAN", "starting_structure": "a calculated one from the Alexandria database"}, "values": {"sites": {"Au1": {"isomer_shift_mm_per_s": null, "quadrupole_splitting_mm_per_s": 1.09, "Vzz_1e21_V_per_m2": 10.2, "asymmetry": 0.22, "Vzz_axis": "at 48° to its shortest bond (to Cu)"}, "Au2": {"isomer_shift_mm_per_s": null, "quadrupole_splitting_mm_per_s": -0.33, "Vzz_1e21_V_per_m2": -3.1, "asymmetry": 0.09, "Vzz_axis": "at 56° to its shortest bond (to Cu)"}}}, "ground_state": {"method": "r²SCAN", "program": "dft", "energy_above_hull_meV_per_atom": 19, "magnetic_order": "none"}, "notes_on_the_results": {"notes": ["The parameters are for atoms at rest. Velocities are for the γ ray of 77.3 keV. The splitting has the sign of eQVzz, for the ground level's tabulated quadrupole moment Q of +547 mb (Stone, IAEA, INDC(NDS)-0833, 2021). A site's number counts its element's sites in the structure's order.", "At Au1 the isomer shift comes out as +1.91 mm/s.", "At Au2 the isomer shift comes out as +1.49 mm/s.", "At Au2, a coarser mesh of k-points changes the quadrupole splitting by 0.03 mm/s.", "By Löwdin's projections in the DFT code, Au1's d orbitals hold 9.75 electrons, and dxy + dx²−y² − (dxz + dyz)/2 − dz² is −0.01, with z along the axis of Vzz; Au2's d orbitals hold 9.75 electrons, and dxy + dx²−y² − (dxz + dyz)/2 − dz² is 0.00, with z along the axis of Vzz. These counts move charge from anions to cations, so they compare only between sites with like neighbours, and to about 0.03 electron. A positive imbalance makes Vzz more positive, but uneven p orbitals, which aren't counted, often outweigh it.", "The isomer shift is against a source in Pt, from the density at the nucleus by a straight line that is fitted to the measured shifts of 12 sites. It misses those by nearly a fifth of their range, so the shift isn't given as a value."]}, "run_times": {"this_property": ["r²SCAN single point with electric field gradients (9 atoms, 3,072 k-points): 54 s on 16 vCPUs (Intel Xeon).", "r²SCAN single point with electric field gradients on a coarser k-mesh as a check (9 atoms, 1,536 k-points): 26 s on 16 vCPUs (Intel Xeon).", "r²SCAN single point (9 atoms, 768 k-points): 23 s on 16 vCPUs (AMD EPYC).", "Together these used 27 vCPU-minutes."]}}